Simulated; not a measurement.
{"what": "The passage of one Pb atom through monolayer 1H-WSe₂ with a vacancy of one W and three of its Se neighbours (cut from the upper face).", "series": ["Metals through monolayer 1H-WSe₂ with a vacancy of one W and three of its Se neighbours (cut from the upper face) (the metal changes)", "Pb through openings in monolayer 1H-WSe₂ (the opening changes)"], "method": "Plane-wave PAW DFT in our DFT code, with a smooth cutoff about 450 eV, Gaussian smearing of 0.01 eV, a dipole correction and a search for lower electronic states at each minimum and top. Structures, and every value that names no other method, are from r²SCAN+rVV10 on Γ alone, at its own lattice constant. The values of HSE06+rVV10, rev-vdW-DF2, RPBE are single points at those structures, and not their own minima or saddles. HSE06's rVV10 has our DFT code's own fitted damping. RPBE has no dispersion. Each value under energies includes the change that r²SCAN+rVV10 gave on a Γ-centred 3×3 k-mesh. The periodic cell is neutral, with one guest, and the sheet free-standing, with no substrate, metal film or field. Energies are static, with no zero-point or thermal terms, and with collinear spin and no spin–orbit coupling.", "search": "The learned potential PET-MAD-S 1.6 proposed the structures: it dropped the atom on up to ten spots of each face (or of one, where they're alike) and put it at 16 random places in the sheet, all within 2.5 Å of the defect's middle, and relaxed 6 ways through, of which 1 had its minima relaxed in DFT. The minima and tops given here were then relaxed in r²SCAN+rVV10, with every atom free and the cell fixed, the tops by a climbing elastic band. The atom was also dropped into the widest channel in r²SCAN+rVV10 itself. The path is the lowest over all those hops, which may be joined through copies by symmetry. Hops that looked far lower than the highest weren't climbed. No path was tried on which the atom stays behind in place of one of the sheet's, so a lower route may exist.", "lab_check": "The barriers are unchecked, as we found no measured one for a metal's passage through a known opening. Against related measurements, mostly on supported sheets or bulk crystals, r²SCAN+rVV10 missed two of our marks. Taking a top under the free atom's energy plus 0.3 eV as passable, it gave 4 of 5 reported outcomes (3 of them inferred with DFT's help), but not the only one that was blocked, Au at bilayer silica. For K on graphene it gave a binding 46% (0.46 eV) stronger, and a height just over 7% lower, than those on graphite, against marks of 25% and 7%. It met our marks on 6 bond lengths in graphene's holes (1.2% off on average; 4 are EXAFS fits of N-doped carbon powders) and on adatoms' sites and magnetism (5 of 6 right, but not Co's site).", "known_errors": "The search can miss a lower path or minimum. A second one, with other random starts and twice the effort, moved 5 of 58 random cases' barriers by over 0.1 eV: one down by 0.4 eV (53%), and four up by 8 to 14%. Another learned potential led DFT to a barrier over 0.1 eV lower in 2 of 27 (by 4 to 5%), and to such a deeper minimum in 1 of 28 (by 7% of its binding). Cells about twice as large moved 10 barriers by 0.05 eV on average (1.5% of their mean, but 45% of the smallest), and their binding energies by up to 7%, though the cases that depend most on the k-mesh weren't among them. In 4 cases VASP, on the same structures, differed by up to 0.02 eV in the barrier (at most 8%) and up to 0.13 eV in the binding energy (29% of that one).", "definitions": "A minimum counts if the guest has pulled none of the sheet's atoms from its place and lies within 3.3 Å of the defect's axis, or else only where no other was found. A landing is the lowest such one that an atom dropped from that side relaxed into, which can lie within the sheet, or at which the proposed paths stopped at over 2.2 Å from the middle on that side, if the way from there has the same top. A barrier is the path's top over that landing, so it leaves out the energy to get away again afterwards. The binding energy is the free atom's and the empty sheet's, less that of the deepest minimum that counts, which needn't lie on the path. A height is over the sheet's middle plane, as that lies about the atom. The solid metal is fcc Pb.", "empty_sheet": {"cell": "W26Se51", "unstrained_lattice_constant_A": 3.299, "faces_are_alike": false, "widest_straight_channel_radius_to_the_nuclei_A": 1.76, "cell_moment_muB": {"r²SCAN+rVV10": 0.0, "HSE06+rVV10": 0.0, "rev-vdW-DF2": 0.0, "RPBE": 0.0}, "highest_filled_and_lowest_empty_level_from_the_upper_vacuum_eV": {"r²SCAN+rVV10": [-5.17, -4.31], "HSE06+rVV10": [-5.39, -4.2]}, "about": "This is the lowest form that was found from starts near the plain cut. One whose atoms have hopped to other sites could be lower.", "largest_move_as_the_opening_relaxed_A": 2.64, "rebuilt": "Its lowest form that was found, which is used here, has moved one Se from a height of -1.7 to 0.9 Å."}, "free_atom_moment_muB": {"r²SCAN+rVV10": 2.0, "HSE06+rVV10": 2.0, "rev-vdW-DF2": 2.0, "RPBE": 2.0}, "outcome": "In r²SCAN+rVV10 the opening holds the atom 2.1 eV more tightly than the perfect sheet does, so getting away costs more than passing.", "energies": {"barrier_from_above_eV": {"r²SCAN+rVV10": 1.25, "HSE06+rVV10": 1.15, "rev-vdW-DF2": 1.16, "RPBE": 1.18}, "barrier_from_below_eV": {"r²SCAN+rVV10": 1.26, "HSE06+rVV10": 1.13, "rev-vdW-DF2": 1.17, "RPBE": 1.19}, "binding_energy_eV": {"r²SCAN+rVV10": 3.02, "HSE06+rVV10": 3.34, "rev-vdW-DF2": 3.14, "RPBE": 2.29}, "top_over_the_free_atom_eV": {"r²SCAN+rVV10": -1.75, "HSE06+rVV10": -2.08, "rev-vdW-DF2": -1.88, "RPBE": -1.07}, "top_over_the_deepest_minimum_eV": {"r²SCAN+rVV10": 1.27, "HSE06+rVV10": 1.26, "rev-vdW-DF2": 1.26, "RPBE": 1.22}, "deepest_minimum_over_the_solid_metal_eV": {"r²SCAN+rVV10": 0.08}, "top_over_the_solid_metal_eV": {"r²SCAN+rVV10": 1.35}, "deepest_minimum_over_an_adatom_on_the_perfect_sheet_eV": {"r²SCAN+rVV10": -2.1, "HSE06+rVV10": -2.39, "rev-vdW-DF2": -2.2, "RPBE": -1.87}, "top_over_an_adatom_on_the_perfect_sheet_eV": {"r²SCAN+rVV10": -0.83, "HSE06+rVV10": -1.13, "rev-vdW-DF2": -0.94, "RPBE": -0.64}}, "rates": {"about": "log₁₀ of the passages a second of an atom at the upper landing, by Arrhenius's law with an assumed, and not calculated, attempt frequency of 10¹³ per second. It leaves out getting away on the far side, and the atom's leaving by easier ways.", "at_100_C": {"r²SCAN+rVV10": -3.9, "HSE06+rVV10": -2.5, "rev-vdW-DF2": -2.7, "RPBE": -2.9, "spread_in_decades": 1.4}, "at_400_C": {"r²SCAN+rVV10": 3.6, "HSE06+rVV10": 4.4, "rev-vdW-DF2": 4.3, "RPBE": 4.2, "spread_in_decades": 0.7}}, "landing_from_above": {"height_A": 2.46, "nearest_neighbours_A": {"W": [3.04, 3.09]}, "guest_hirshfeld_moment_muB": 0.0, "guest_bader_charge_e": 0.61, "largest_move_of_a_sheet_atom_A": 0.58, "cell_moment_muB": {"r²SCAN+rVV10": 0.0, "HSE06+rVV10": 0.0, "rev-vdW-DF2": 0.0, "RPBE": 0.0}, "highest_filled_and_lowest_empty_level_from_the_upper_vacuum_eV": {"r²SCAN+rVV10": [-4.67, -4.28], "HSE06+rVV10": [-4.87, -4.18]}}, "landing_from_below": {"nearest_neighbours_A": {"Se": [3.05, 3.06], "W": [3.13, 3.14]}, "guest_hirshfeld_moment_muB": 0.0, "guest_bader_charge_e": 0.59, "largest_move_of_a_sheet_atom_A": 0.59, "cell_moment_muB": {"r²SCAN+rVV10": 0.0, "HSE06+rVV10": 0.0, "rev-vdW-DF2": 0.0, "RPBE": 0.0}, "highest_filled_and_lowest_empty_level_from_the_upper_vacuum_eV": {"r²SCAN+rVV10": [-4.93, -4.5], "HSE06+rVV10": [-5.12, -4.42]}}, "deepest_minimum": {"height_A": 0.97, "nearest_neighbours_A": {"Se": [3.03, 3.03], "W": [3.1, 3.1]}, "guest_hirshfeld_moment_muB": 0.0, "guest_bader_charge_e": 0.46, "largest_move_of_a_sheet_atom_A": 2.62, "cell_moment_muB": {"r²SCAN+rVV10": 0.0, "HSE06+rVV10": 0.0, "rev-vdW-DF2": 0.0, "RPBE": 0.0}, "highest_filled_and_lowest_empty_level_from_the_upper_vacuum_eV": {"r²SCAN+rVV10": [-5.18, -4.54], "HSE06+rVV10": [-5.4, -4.44]}}, "top_of_the_path": {"height_A": -0.86, "nearest_neighbours_A": {"Se": [2.67, 2.7], "W": [2.82, 2.97]}, "guest_hirshfeld_moment_muB": 0.0, "guest_bader_charge_e": 0.46, "largest_move_of_a_sheet_atom_A": 1.16, "cell_moment_muB": {"r²SCAN+rVV10": 0.0, "HSE06+rVV10": 0.0, "rev-vdW-DF2": 0.0, "RPBE": 0.0}, "highest_filled_and_lowest_empty_level_from_the_upper_vacuum_eV": {"r²SCAN+rVV10": [-5.14, -4.68], "HSE06+rVV10": [-5.37, -4.59]}, "energy_of_bending_the_sheet_alone_eV": 2.3}, "path": {"about": "From above to below, in r²SCAN+rVV10, without the finer mesh. Energies count from the landing from above, and the images' include the smearing's entropy.", "steps": [{"minimum_eV": 0.0, "height_A": 2.46, "nearest_neighbours_A": {"W": [3.04, 3.09]}}, {"hop": "climbed", "top_eV": 1.25, "images_height_A": [2.46, 2.07, 1.39, 0.65, 0.07, -0.86, -1.9, -2.72, -2.79], "images_eV": [0.0, 0.51, 0.72, 0.61, 0.82, 1.25, 1.05, 0.17, -0.01], "images_cell_moment_muB": [0, 0, 0, 0, 0, 0, 0, 0, 0], "its_dips_relaxed": [{"minimum_eV": 0.61, "height_A": 0.65, "nearest_neighbours_A": {"Se": [2.76], "W": [2.96, 3.0]}}]}, {"minimum_eV": -0.01, "nearest_neighbours_A": {"Se": [3.05, 3.06], "W": [3.13, 3.14]}}], "crosses_this_far_from_the_axis_A": 0.5}, "structures": {"about": "Cartesian positions in Å, from r²SCAN+rVV10, of the guest and of 24 of the sheet's atoms about its way.", "cell": [[14.846, 8.572, 0.0], [-14.846, 8.572, 0.0], [0.0, 0.0, 17.0]], "empty": ["W 3.30 0.01 -0.01", "Se 4.90 -0.91 1.67", "Se 4.91 -0.97 -1.68", "Se -3.05 1.76 1.53", "Se -3.29 1.90 -1.81", "Se 1.18 -0.68 0.91", "W -1.62 2.91 -0.21", "Se 0.07 1.68 -1.38", "Se -1.61 4.69 1.58", "Se -1.66 4.81 -1.79", "W 1.68 2.93 -0.11", "Se 3.20 1.92 1.63", "Se 3.30 1.84 -1.72", "Se 1.62 4.75 1.62", "Se 1.69 4.78 -1.76", "W -1.69 -2.92 -0.11", "Se -0.06 -3.73 1.63", "Se 0.05 -3.77 -1.72", "W 1.64 -2.86 -0.01", "Se 3.24 -3.79 1.67", "Se 3.29 -3.77 -1.68", "Se -4.87 -0.95 1.58", "W -3.34 -0.05 -0.21", "Se -1.42 -0.90 -1.38"], "landing_from_above": ["Pb 0.04 1.97 2.27", "W 3.30 -0.07 0.01", "Se 4.92 -0.93 1.69", "Se 4.91 -1.00 -1.69", "Se -3.04 1.76 1.54", "Se -3.25 1.87 -1.77", "Se 1.22 -0.65 1.06", "W -1.54 2.90 -0.22", "Se 0.05 1.96 -1.89", "Se -1.60 4.72 1.56", "Se -1.66 4.82 -1.79", "W 1.57 2.89 -0.19", "Se 3.15 1.89 1.59", "Se 3.25 1.78 -1.72", "Se 1.60 4.74 1.58", "Se 1.68 4.81 -1.77", "W -1.66 -2.91 -0.08", "Se -0.06 -3.74 1.67", "Se 0.05 -3.76 -1.71", "W 1.60 -2.84 0.03", "Se 3.23 -3.78 1.68", "Se 3.27 -3.75 -1.65", "Se -4.88 -0.98 1.61", "W -3.31 -0.11 -0.16", "Se -1.27 -0.79 -1.17"], "landing_from_below": ["Pb 1.48 -0.85 -2.47", "W 3.21 -0.05 0.01", "Se 4.89 -0.92 1.65", "Se 4.89 -0.97 -1.67", "Se -3.10 1.80 1.55", "Se -3.30 1.91 -1.82", "Se 1.35 -0.77 1.47", "W -1.63 2.84 -0.19", "Se 0.11 1.67 -1.45", "Se -1.60 4.67 1.56", "Se -1.66 4.76 -1.78", "W 1.65 2.94 -0.13", "Se 3.17 1.92 1.61", "Se 3.27 1.83 -1.72", "Se 1.61 4.75 1.61", "Se 1.69 4.79 -1.77", "W -1.70 -2.92 -0.11", "Se -0.06 -3.72 1.63", "Se 0.05 -3.75 -1.72", "W 1.63 -2.76 0.02", "Se 3.24 -3.77 1.65", "Se 3.28 -3.75 -1.67", "Se -4.84 -0.95 1.56", "W -3.28 0.00 -0.19", "Se -1.37 -0.93 -1.39"], "deepest_minimum": ["Pb 0.35 0.20 0.86", "W 3.30 -0.03 -0.05", "Se 4.87 -0.96 1.69", "Se 4.97 -0.94 -1.68", "Se -3.03 1.68 1.48", "Se -3.26 1.88 -1.73", "Se 1.59 -0.91 -1.67", "W -1.52 2.93 -0.16", "Se 0.01 1.83 -1.67", "Se -1.58 4.66 1.67", "Se -1.65 4.83 -1.72", "W 1.62 2.88 -0.05", "Se 3.20 1.85 1.66", "Se 3.32 1.92 -1.66", "Se 1.60 4.69 1.69", "Se 1.67 4.78 -1.68", "W -1.84 -2.79 -0.25", "Se -0.06 -3.46 1.48", "Se 0.00 -3.76 -1.73", "W 1.78 -2.78 -0.16", "Se 3.25 -3.70 1.67", "Se 3.36 -3.85 -1.71", "Se -4.85 -0.99 1.60", "W -3.34 -0.20 -0.25", "Se -1.80 -1.04 -1.95"], "top_of_the_path": ["Pb 0.62 0.14 -0.85", "W 3.28 -0.08 0.06", "Se 4.90 -0.92 1.75", "Se 4.89 -1.00 -1.63", "Se -2.96 1.79 1.43", "Se -3.30 1.90 -1.83", "Se 1.49 -0.96 1.71", "W -1.50 2.91 -0.35", "Se -0.03 2.29 -2.36", "Se -1.56 4.64 1.48", "Se -1.70 4.87 -1.85", "W 1.51 2.92 -0.29", "Se 3.08 1.95 1.53", "Se 3.31 1.81 -1.72", "Se 1.56 4.68 1.50", "Se 1.70 4.84 -1.85", "W -1.72 -2.88 -0.09", "Se -0.10 -3.75 1.66", "Se 0.10 -3.72 -1.62", "W 1.73 -2.85 0.14", "Se 3.29 -3.86 1.77", "Se 3.30 -3.76 -1.60", "Se -4.84 -0.96 1.60", "W -3.32 -0.08 -0.21", "Se -1.64 -1.00 -1.72"]}, "run_times": ["relaxation with r²SCAN+rVV10 in our DFT code (3 atoms): 8 s on 8 vCPUs (AMD EPYC).", "starting structures, relaxed by the learned potential PET-MAD-S 1.6 (77 atoms): 71 s on 4 vCPUs (AMD EPYC).", "r²SCAN+rVV10 relaxations in our DFT code, with searches for lower electronic states, 31 runs (77 to 78 atoms): 154 to 1,560 s each on 16 vCPUs (AMD EPYC, AMD EPYC 9755, Intel Xeon).", "a search for resting places and paths, by the learned potential PET-MAD-S 1.6 (78 atoms): 533 s on 8 vCPUs (Intel Xeon).", "r²SCAN+rVV10 climbing elastic band in our DFT code, with a search for lower electronic states at its top (78 atoms): 1,203 s on 16 vCPUs (Intel Xeon).", "single points in our DFT code, with searches for lower electronic states, by r²SCAN+rVV10, rev-vdW-DF2, RPBE, 6 runs (1 to 78 atoms): 247 to 2,488 s each on 16 vCPUs (AMD EPYC, Intel Xeon).", "HSE06+rVV10 single point in our DFT code, started from r²SCAN+rVV10's, with searches for lower electronic states, 4 runs (78 atoms): 55 to 107 s each on one H100.", "single points in our DFT code, with searches for lower electronic states, by r²SCAN+rVV10 (77 atoms): 1,170 s on 16 vCPUs (Intel Xeon).", "HSE06+rVV10 single point in our DFT code, started from r²SCAN+rVV10's, with searches for lower electronic states, 2 runs (1 to 77 atoms): 20 to 62 s each on one H200.", "r²SCAN+rVV10 relaxation of the solid metal in our DFT code (1 atoms): 16 s on 8 vCPUs (AMD EPYC)."]}